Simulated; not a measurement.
{"material": "Cu₂WS₄ on MoSTe", "family": "stacked monolayers of unlike semiconductors", "design": {"first": "MoSTe", "second": "Cu2WS4"}, "what": "The band offsets of one monolayer on another. The barrier for an electron is the second sheet's conduction edge less the first's, and for a hole the first's valence edge less the second's. Where a sheet's two faces are of different elements, the one named last faces the other sheet. A polar sheet's free structure may be given either way up. No sheet's stability was tested. Structures are Cartesian, in Å.", "method": "Each free sheet is relaxed in r²SCAN+rVV10 within its structure type, after a rough relaxation in PBEsol. Its band edges against the vacuum are HSE06's, with r²SCAN's shift by spin–orbit coupling. A slightly strained common cell, relaxed in r²SCAN+rVV10, adds the dipole that joining makes. It stands for a twisted or incommensurate stack, on which the spacing and binding depend. The sheets' mixing of states and screening of each other are left out, as are excitons, and an alloy is one ordered cell. All is in VASP, without spin polarisation.", "check_against_measurements": {"summary": "No barrier for electrons was scored against a measurement in this family. Five between dichalcogenides of Mo, W or Pt were missed by 0.07 eV on average (Baranowski 2017, Li 2021, Catanzaro 2023, Zhao 2024, Zhang 2025). The one that was found for another sheet, from MoS₂ into BN, is converted from two measurements for holes that disagree (Xing 2020, Huberich 2026), and the calculation is 1.3 eV under their mean. The barrier for holes failed its check, mostly through doubtful measurements that it missed by up to 2.8 eV, as from WSe₂ into SnS₂ (Zribi 2019). It was 0.4 to 0.5 eV too small into BN from three dichalcogenides (Ulstrup 2019, Sushko 2020, Magorrian 2022), and 0.4 too large from MoSe₂ into PbI₂ (Xiao 2020). From WS₂ into GaS it is 0.97 eV, against 0.58 for stoichiometric GaS and 0.92 for a sulphur-poor film (Lu 2021). The least change below is a guess from those misses. No binding energy was checked.", "properties": {"barrier for electrons": {"bar": "unchecked", "least_change_taken_as_resolved": "0.6 eV"}}, "failed": {"barrier for holes": "an error in a change of 1.12 eV, against a bar of 0.35 and 1.07 for predicting no change, mostly through three doubtful measurements among nine"}}, "caution": "Some of these results are doubtful; see the notes after them.", "first": {"name": "MoSTe", "formula": "MoTeS", "structure_type": "trigonal prisms, like MoS₂", "edges_against_the_facing_vacuum_eV": {"r2SCAN": {"valence": -4.525, "conduction": -3.407}, "HSE06": {"valence": -4.752, "conduction": -3.243}, "HSE06_with_spin_orbit_shift": {"valence": -4.738, "conduction": -3.248}}, "edges_in_this_cell's_zone": ["0.06 Å⁻¹ from Γ", "K"], "gap_eV": 1.49, "least_direct_gap_eV": 1.747, "vacuum_rise_from_far_to_facing_side_eV": -1.564, "before_relaxing": {"symbols": ["S", "Mo", "Te"], "cell": [[3.1571, 0.0, 0.0], [-1.57855, 2.734129, 0.0], [0.0, 0.0, 17.622371]], "positions": [[-0.0, 1.822753, 7.0], [0.0, 0.0, 8.576602], [-0.0, 1.822753, 10.622371]]}, "relaxed": {"symbols": ["S", "Mo", "Te"], "cell": [[3.353592, 0.0, 0.0], [-1.676796, 2.904296, 0.0], [0.0, 0.0, 17.358721]], "positions": [[-0.0, 1.936197, 7.0], [-0.0, 0.0, 8.468787], [-0.0, 1.936197, 10.358721]]}}, "second": {"name": "Cu2WS4", "formula": "Cu2WS4", "structure_type": "tetrahedra that share edges", "edges_against_the_facing_vacuum_eV": {"r2SCAN": {"valence": -5.864, "conduction": -4.085}, "HSE06": {"valence": -6.38, "conduction": -3.859}, "HSE06_with_spin_orbit_shift": {"valence": -6.376, "conduction": -3.891}}, "edges_in_this_cell's_zone": ["0.82 Å⁻¹ from Γ", "0.06 Å⁻¹ from Γ"], "gap_eV": 2.485, "least_direct_gap_eV": 2.894, "vacuum_rise_from_far_to_facing_side_eV": 0.0, "before_relaxing": {"symbols": ["Cu", "S", "S", "W", "S", "S", "Cu"], "cell": [[5.444, 0.0, 0.0], [0.0, 5.444, 0.0], [0.0, 0.0, 16.394408]], "positions": [[2.722, 0.0, 8.197204], [1.296216, 1.296216, 7.0], [4.147784, 1.296216, 9.394408], [0.0, 0.0, 8.197204], [1.296216, 4.147784, 9.394408], [4.147784, 4.147784, 7.0], [0.0, 2.722, 8.197204]]}, "relaxed": {"symbols": ["Cu", "S", "S", "W", "S", "S", "Cu"], "cell": [[5.394878, 0.0, 0.0], [0.0, 5.394878, 0.0], [0.0, 0.0, 16.58232]], "positions": [[2.697439, 0.0, 8.29116], [1.288428, 1.288428, 7.0], [4.10645, 1.288428, 9.58232], [0.0, 0.0, 8.29116], [1.288428, 4.10645, 9.58232], [4.10645, 4.10645, 7.0], [0.0, 2.697439, 8.29116]]}}, "alignment": "type II, with electrons in Cu₂WS₄ and holes in MoSTe, 0.93 eV apart", "barriers_from_first_into_second_eV": {"electron": -0.56, "hole": 1.555}, "stack": {"principal_strains": [[0.0087, -0.0104], [0.0108, -0.0085]], "spacing_A": 3.496, "rigid_binding_meV_per_A2": 14.81, "rise_of_second_sheet_by_the_dipole_eV": 0.084, "before_relaxing": {"symbols": ["S", "Mo", "Te", "S", "Mo", "Te", "S", "Mo", "Te", "S", "Mo", "Te", "S", "Mo", "Te", "S", "Mo", "Te", "S", "Mo", "Te", "S", "Mo", "Te", "S", "Mo", "Te", "S", "Mo", "Te", "S", "Mo", "Te", "S", "Mo", "Te", "S", "Mo", "Te", "S", "Mo", "Te", "S", "Mo", "Te", "Cu", "S", "S", "W", "S", "S", "Cu", "Cu", "S", "S", "W", "S", "S", "Cu", "Cu", "S", "S", "W", "S", "S", "Cu", "Cu", "S", "S", "W", "S", "S", "Cu", "Cu", "S", "S", "W", "S", "S", "Cu"], "cell": [[12.077439, 0.0, 0.0], [-0.232802, 12.075195, 0.0], [0.0, 0.0, 23.433041]], "positions": [[4.371173, 9.928494, 7.0], [3.003369, 11.270182, 8.468787], [4.371173, 9.928494, 10.358721], [7.607344, 9.123481, 7.0], [6.23954, 10.465169, 8.468787], [7.607344, 9.123481, 10.358721], [10.843514, 8.318468, 7.0], [9.47571, 9.660156, 8.468787], [10.843514, 8.318468, 10.358721], [2.002246, 7.513455, 7.0], [0.634441, 8.855143, 8.468787], [2.002246, 7.513455, 10.358721], [5.238416, 6.708442, 7.0], [3.870612, 8.05013, 8.468787], [5.238416, 6.708442, 10.358721], [8.474587, 5.903429, 7.0], [7.106783, 7.245117, 8.468787], [8.474587, 5.903429, 10.358721], [11.710757, 5.098416, 7.0], [10.342953, 6.440104, 8.468787], [11.710757, 5.098416, 10.358721], [2.869489, 4.293403, 7.0], [1.501684, 5.635091, 8.468787], [2.869489, 4.293403, 10.358721], [6.105659, 3.48839, 7.0], [4.737855, 4.830078, 8.468787], [6.105659, 3.48839, 10.358721], [9.34183, 2.683377, 7.0], [7.974026, 4.025065, 8.468787], [9.34183, 2.683377, 10.358721], [0.500561, 1.878364, 7.0], [11.210196, 3.220052, 8.468787], [0.500561, 1.878364, 10.358721], [3.736732, 1.073351, 7.0], [2.368928, 2.415039, 8.468787], [3.736732, 1.073351, 10.358721], [6.972902, 0.268338, 7.0], [5.605098, 1.610026, 8.468787], [6.972902, 0.268338, 10.358721], [9.976271, 11.53852, 7.0], [8.841269, 0.805013, 8.468787], [9.976271, 11.53852, 10.358721], [1.135003, 10.733507, 7.0], [0.0, 0.0, 8.468787], [1.135003, 10.733507, 10.358721], [7.393502, 8.622637, 15.141881], [8.112759, 6.838347, 16.433041], [5.564971, 8.099846, 13.850721], [9.83227, 7.415117, 15.141881], [6.899667, 4.315349, 13.850721], [4.351879, 5.576848, 16.433041], [8.671087, 5.000078, 15.141881], [5.071135, 3.792559, 15.141881], [5.790391, 2.008269, 16.433041], [3.242604, 3.269768, 13.850721], [7.509903, 2.585039, 15.141881], [4.344498, 11.560466, 13.850721], [2.029512, 0.74677, 16.433041], [6.34872, 0.17, 15.141881], [2.515966, 11.037676, 15.141881], [3.235222, 9.253386, 16.433041], [0.687435, 10.514885, 13.850721], [4.954734, 9.830156, 15.141881], [2.022131, 6.730388, 13.850721], [11.551782, 7.991887, 16.433041], [3.793551, 7.415117, 15.141881], [0.193599, 6.207598, 15.141881], [0.912855, 4.423308, 16.433041], [10.442507, 5.684807, 13.850721], [2.632367, 5.000078, 15.141881], [11.777203, 1.90031, 13.850721], [9.229415, 3.161809, 16.433041], [1.471184, 2.585039, 15.141881], [9.948671, 1.37752, 15.141881], [10.435126, 11.668425, 16.433041], [8.12014, 0.854729, 13.850721], [0.31, 0.17, 15.141881], [9.222034, 9.145427, 13.850721], [6.674246, 10.406926, 16.433041], [10.993454, 9.830156, 15.141881]]}, "relaxed": {"symbols": ["S", "Mo", "Te", "S", "Mo", "Te", "S", "Mo", "Te", "S", "Mo", "Te", "S", "Mo", "Te", "S", "Mo", "Te", "S", "Mo", "Te", "S", "Mo", "Te", "S", "Mo", "Te", "S", "Mo", "Te", "S", "Mo", "Te", "S", "Mo", "Te", "S", "Mo", "Te", "S", "Mo", "Te", "S", "Mo", "Te", "Cu", "S", "S", "W", "S", "S", "Cu", "Cu", "S", "S", "W", "S", "S", "Cu", "Cu", "S", "S", "W", "S", "S", "Cu", "Cu", "S", "S", "W", "S", "S", "Cu", "Cu", "S", "S", "W", "S", "S", "Cu"], "cell": [[12.077439, 0.0, 0.0], [-0.232802, 12.075195, 0.0], [0.0, 0.0, 23.451892]], "positions": [[4.374641, 9.924456, 7.001902], [3.006047, 11.273518, 8.47203], [4.372102, 9.922655, 10.369819], [7.612032, 9.121759, 7.006501], [6.23449, 10.466368, 8.472789], [7.604514, 9.12305, 10.369674], [10.841646, 8.31525, 7.007657], [9.473283, 9.662862, 8.483831], [10.850202, 8.315392, 10.377014], [2.006529, 7.512525, 7.0], [0.627872, 8.858811, 8.467037], [2.00236, 7.519644, 10.352052], [5.241572, 6.707335, 7.001384], [3.87022, 8.053552, 8.471443], [5.236737, 6.698985, 10.364409], [8.477933, 5.903143, 7.006749], [7.103547, 7.2484, 8.476263], [8.474587, 5.904463, 10.375134], [11.709659, 5.096436, 7.005047], [10.339566, 6.443216, 8.481211], [11.72019, 5.093967, 10.366905], [2.870431, 4.292324, 7.000715], [1.497642, 5.640387, 8.468844], [2.867763, 4.299068, 10.361204], [6.10821, 3.485524, 7.002469], [4.732761, 4.832144, 8.469044], [6.099616, 3.4812, 10.361623], [9.341338, 2.681731, 7.009396], [7.970534, 4.029462, 8.479845], [9.343764, 2.684694, 10.380405], [0.502712, 1.875492, 7.004478], [11.20515, 3.222721, 8.475627], [0.510071, 1.877291, 10.35594], [3.739368, 1.07125, 7.002766], [2.368471, 2.421053, 8.470853], [3.736094, 1.074045, 10.368784], [6.977642, 0.26682, 7.004827], [5.599479, 1.611276, 8.471163], [6.967221, 0.262473, 10.363741], [9.977027, 11.53556, 7.011184], [8.838503, 0.809325, 8.483368], [9.979868, 11.537471, 10.381017], [1.139075, 10.732525, 7.002991], [-0.005143, 0.003065, 8.473395], [1.142757, 10.73216, 10.349065], [7.392502, 8.628527, 15.150438], [8.102757, 6.837816, 16.444696], [5.557701, 8.118915, 13.854494], [9.829184, 7.418997, 15.156727], [6.91423, 4.309104, 13.862988], [4.358463, 5.584186, 16.447075], [8.672163, 5.001298, 15.163828], [5.07709, 3.800386, 15.157832], [5.785877, 2.00294, 16.441894], [3.24183, 3.274523, 13.865223], [7.514537, 2.585866, 15.156535], [4.355553, 11.550514, 13.856512], [2.035546, 0.75301, 16.443968], [6.351876, 0.170355, 15.155961], [2.518399, 11.039076, 15.157736], [3.227797, 9.246704, 16.442141], [0.67496, 10.520022, 13.875558], [4.955148, 9.832893, 15.157948], [2.027741, 6.707764, 13.863764], [11.557269, 7.996268, 16.445339], [3.789609, 7.415424, 15.152284], [0.185811, 6.19825, 15.157956], [0.905472, 4.413705, 16.447428], [10.429206, 5.700771, 13.858138], [2.632868, 4.99317, 15.163081], [11.774123, 1.893468, 13.871585], [9.239245, 3.166615, 16.44675], [1.476348, 2.580563, 15.153832], [9.948741, 1.372553, 15.15941], [10.425282, 11.660676, 16.451892], [8.119325, 0.865989, 13.858912], [0.305083, 0.170037, 15.162943], [9.229142, 9.139556, 13.858403], [6.680571, 10.414955, 16.446606], [10.990421, 9.830211, 15.167027]]}}, "notes_on_the_results": {"warnings": ["One barrier is too near zero for this method to settle the type of alignment."]}, "run_times": ["r²SCAN+rVV10 relaxation of a free sheet in VASP, on 10×10 k-points (3 atoms): 472 s on 16 vCPUs (Intel Xeon).", "r²SCAN and HSE06 bands of a free sheet in VASP, on 18×18 k-points (3 atoms): 262 s on 16 vCPUs (Intel Xeon).", "r²SCAN bands of a free sheet with spin–orbit coupling in VASP, on 36×36 k-points (3 atoms): 470 s on 16 vCPUs (Intel Xeon).", "r²SCAN+rVV10 relaxation of a free sheet in VASP, on 6×6 k-points (7 atoms): 570 s on 16 vCPUs (AMD EPYC).", "r²SCAN and HSE06 bands of a free sheet in VASP, on 10×10 k-points (7 atoms): 1,432 s on 16 vCPUs (AMD EPYC).", "r²SCAN bands of a free sheet with spin–orbit coupling in VASP, on 20×20 k-points (7 atoms): 1,313 s on 16 vCPUs (Intel Xeon).", "r²SCAN+rVV10 search for the stack's spacing in VASP, on 2×2 k-points (80 atoms): 1,265 s on 60 vCPUs (AMD EPYC).", "r²SCAN+rVV10 relaxation of the stack in VASP, on 2×2 k-points (80 atoms): 1,687 s on 60 vCPUs (AMD EPYC).", "r²SCAN+rVV10 energy and dipole of the stack in VASP, on 2×2 k-points (80 atoms): 1,996 s on 60 vCPUs (AMD EPYC).", "r²SCAN+rVV10 energy and dipole of the stack's lower sheet in VASP, on 2×2 k-points (45 atoms): 451 s on 60 vCPUs (AMD EPYC).", "r²SCAN+rVV10 energy and dipole of the stack's upper sheet in VASP, on 2×2 k-points (35 atoms): 991 s on 60 vCPUs (AMD EPYC)."]}